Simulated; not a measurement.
{"formula": "La3Cu3Bi4", "space_group": "I-43d", "property": "dielectric response", "method": {"name": "r²SCAN perturbation theory for the field, and r²SCAN+rVV10 finite displacements for the vibrations, at 0 K", "program": "dft", "known_error": "In our tests against measurements, in r²SCAN, electronic permittivities over 5, in transition metals' compounds, were typically 16% too high (12 crystals), and static ones from 20 to 40 were 16% off (20, mostly measured at room temperature)."}, "notes": ["In our tests on crystals that have gaps under 1.5 eV and no Pb or Bi, the electronic permittivity was up to 40% off.", "Our six compounds of Cu had electronic permittivities 15 to 38% too high.", "The indices and the reflectance, at normal incidence, hold well below the gap and above the vibrations, and the polarisability is by Clausius and Mossotti's relation.", "Tensors have x along a and y in the plane of a and b, and a Born tensor is that of the atom at its site's listed position, with a row for each direction of the field.", "The listed frequencies are harmonic, at Γ and transverse, with each degenerate set given once. Stability away from Γ wasn't calculated.", "The static permittivity is for a cell that keeps its shape, so it leaves out any part from a piezoelectric strain.", "The remaining notes are on the crystal's structure and ground state.", "The ground state's band edges weren't searched for again with spin–orbit coupling, so its gap with that may be too wide. The ground state's two gaps alone don't show whether spin–orbit coupling has inverted the bands.", "With spin–orbit coupling a gap in r²SCAN+rVV10 is usually too narrow, unless the bands are inverted, so it needn't be nearer the real one than the gap without."], "caution": "Some of these results are doubtful; see the notes after them.", "values": {"static_permittivity": 30.5, "electronic_permittivity": 25.3, "ionic_permittivity": 5.18, "refractive_index": 5.03, "principal_refractive_indices": [5.027, 5.027, 5.027], "birefringence": 0.0, "reflectance_below_the_gap": 0.446, "electronic_polarisability_Å3_per_formula_unit": 53.5, "static_permittivity_tensor": [[30.5, 0, 0], [0, 30.5, 0], [0, 0, 30.5]], "electronic_permittivity_tensor": [[25.3, 0, 0], [0, 25.3, 0], [0, 0, 25.3]], "born_charges_e": [{"site": "La", "mean": 3.21, "tensor": [[4.22, 0, 0], [0, 2.71, -0.05], [0, 0.05, 2.71]]}, {"site": "Cu", "mean": -0.16, "tensor": [[0.41, 0, 0], [0, -0.45, 0.1], [0, -0.1, -0.45]]}, {"site": "Bi", "mean": -2.29, "tensor": [[-2.29, -0.46, 0.14], [0.14, -2.29, -0.46], [-0.46, 0.14, -2.29]]}], "infrared_active_frequencies_cm-1": [70, 78, 92, 100, 119, 138, 145, 162], "permittivity_that_each_adds": [0.61, 0.08, 0.49, 0.06, 3.45, 0.13, 0.19, 0.17], "other_optical_frequencies_cm-1": [62, 72, 74, 76, 79, 79, 80, 102, 111, 114, 132, 133, 143, 153, 161], "highest_polar_longitudinal_frequency_cm-1": 163}, "structure": {"cell": {"a": 10.024}, "sites": [["La", "12a", 0.375, 0, 0.25], ["Cu", "12b", 0.875, 0, 0.25], ["Bi", "16c", 0.0805, 0.0805, 0.0805]], "relaxed_in": "r²SCAN+rVV10", "starting_structure": "a calculated one from the Materials Project"}, "ground_state": {"method": "r²SCAN+rVV10", "program": "dft", "energy_above_hull_meV_per_atom": 8, "magnetic_order": "none"}, "notes_on_the_results": {"notes": ["The least direct gap is only 0.49 eV in r²SCAN, whose gaps are usually too narrow, and spin–orbit coupling is left out, so the electronic permittivity and the figures that follow from it may be far off.", "Of the 5.18 that the ions add to the mean permittivity, 3.45 comes from the vibration at 119 cm⁻¹ (kinetic energy 67% La and 33% Bi), 0.61 from that at 70 cm⁻¹ (58% Bi, 22% Cu and 19% La) and 0.49 from that at 92 cm⁻¹ (82% La and 16% Bi). The polar vibrations' mean frequency, weighted by what each adds and taken over inverse squares, is 105 cm⁻¹.", "The lowest optical vibration's kinetic energy is 54% Bi and 39% La, and the highest one's 75% Cu and 15% Bi.", "Spin–orbit coupling may invert the bands, and these values, which leave it out, could then be far off.", "The remaining notes are on the crystal's structure and ground state.", "In r²SCAN+rVV10, a gap as narrow as this crystal's is often half the real one, or less."]}, "run_times": {"this_property": ["r²SCAN+rVV10 finite-difference Γ-point phonons with their ground state (20 atoms, 5×5×5 k-mesh): 5.3 min on 16 vCPUs (AMD EPYC).", "r²SCAN DFPT permittivity and Born charges with their ground state (20 atoms, 5×5×5 k-mesh, further k-points of its own for the field's response): 2.4 min on 16 vCPUs (AMD EPYC).", "Together these used 2.1 vCPU-hours."]}}